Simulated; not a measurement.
{"formula": "BaBi2Ta2O9", "space_group": "I4/mmm", "property": "vacancy", "of": {"defect": "Ba vacancy", "charge": 0}, "method": {"name": "r²SCAN supercell, relaxed in a fixed cell", "program": "dft", "known_error": "In 25 pure metals the vacancy's energy was 0.3 eV from the measured one on average and up to 1.1 eV off, and five vacancies other than O's in compounds with a gap were 0.2 to 1.1 eV too low; no alloy or metallic compound was checked, and of magnetic compounds only two oxides, whose O vacancies were 0.3 and 0.9 eV too high."}, "notes": ["Only the neutral defect was calculated, though in a crystal with a gap a charged one may cost less.", "The values leave out spin–orbit coupling.", "The remaining notes are on the crystal's structure and ground state.", "A real form can lie above another if it is made at high pressure or temperature. DFT can also misrank two forms, as r²SCAN puts rutile above anatase, and hcp Co above bcc.", "With spin–orbit coupling a gap in r²SCAN is usually too narrow, so it needn't be nearer the real one than the gap without."], "structure": {"cell": {"a": 3.936, "c": 24.772}, "sites": [["Ba", "2a", 0, 0, 0], ["Bi", "4e", 0, 0, 0.2013], ["Ta", "4e", 0, 0, 0.411], ["O", "2b", 0, 0, 0.5], ["O", "4d", 0, 0.5, 0.25], ["O", "4e", 0, 0, 0.3357], ["O", "8g", 0, 0.5, 0.0816]], "relaxed_in": "r²SCAN", "starting_structure": "a calculated one from the Materials Project"}, "values": {"formation_energy_with_its_atom_put_in_its_element_eV": null, "element_as": null, "change_of_net_moment_muB": null}, "ground_state": {"method": "r²SCAN", "program": "dft", "energy_above_hull_meV_per_atom": 17, "magnetic_order": "none"}, "notes_on_the_results": {"notes": ["Its energy isn't settled. Of the 75 atoms over 5.6 Å away, it moves 6 by more than the 0.5 Å that is allowed. The largest such move is Bi's 0.62 Å, so the supercell may be too small for it, or the crystal unstable. The crystal itself has a lower form, into which the defect lets it relax. With the atom put back, the supercell of 126 atoms relaxes to 12 meV per atom under the crystal, or 1.45 eV in all. There Bi has moved furthest, by 0.52 Å, and to within 0.1 Å the space group is Fmm2. In a supercell of 126 atoms that repeats every 11.8 Å, the calculation gave 9.72 eV for the vacancy, against bcc Ba (space group Im-3m). The vacancy is set against the supercell relaxed without it, which lies 1.45 eV under the undistorted crystal. A lone vacancy's energy in this crystal may be very different, so nothing here counts as a value. A learned potential (PET-OMat) finds the crystal itself ready to distort, as DFT does, so DFT started from the undistorted crystal. There was no general search for other minima, and one may be lower. Four further starting structures for DFT had a new bond between two of the vacancy's anions. One of those gave the lowest form. Its lead over the other forms may include the crystal's own gain.", "The remaining notes are on the crystal's structure and ground state.", "The crystal lies 17 meV per atom above another structure of this formula, one built by analogy with a form of BaBi₂Nb₂O₉, in space group Cmc2_1.", "Without spin–orbit coupling, a wide gap in r²SCAN of an oxide of Bi is typically within about 10% of the measured edge of absorption."]}, "run_times": {"this_property": ["The learned potential PET-OMat, relaxations of a supercell with a vacancy (125 atoms, 1 defect position): 2.8 min on 16 vCPUs (AMD EPYC).", "r²SCAN relaxation in a fixed cell, 7 runs (9 k-points): from 40 s (125 atoms, 7 steps) to 5.4 min (125 atoms, 18 steps) on 16 vCPUs (AMD EPYC), summing to 19 min.", "r²SCAN single point, 12 runs: from 39 s to 2.5 min (both of those: 125 atoms, 9 k-points, spin-polarised) on 16 vCPUs (AMD EPYC), summing to 21 min.", "r²SCAN single point, 2 runs (14 atoms): 6 s (81 k-points) and 9 s (144 k-points) on 4 vCPUs (Intel Xeon 6975P-C).", "Together these used 11 vCPU-hours.", "Its runs, timed or not, include those on the perfect crystal, but not any shared ones behind its element's energy."]}}